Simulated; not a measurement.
{"formula": "YCoTeO6", "space_group": "P-31c", "property": "relaxed structure and formation energy", "method": {"name": "r²SCAN+U (U = 2.3 eV on Co)", "program": "dft", "known_error": "On oxides and halides with a U in our tests, it missed measured formation enthalpies by 0.03 eV per atom and volumes by 1% on average. Its competing phases and elements may have used any of our builds. Put on one zero, their energies agreed within 0.13 meV per atom in nine of ten, but about one magnetic run in fifty ended in another state."}, "notes": ["A learned potential took the relaxation's first steps, and DFT finished it. No distortion of lower symmetry was looked for, except any that an order of spins or orbitals brings, so the crystal may be unstable against one.", "The values with spin–orbit coupling rest on a further run, with no atom moved. All the others leave it out.", "The hull is built from a list of measured and predicted phases of these elements, in the same method. Most of those were relaxed by a learned potential and then loosely by DFT, which in a few left the potential's cell as it was.", "The energies of the metals with a U, and of O₂, F₂ and Cl₂, each have a shift that is fitted to measured formation enthalpies.", "Our list of phases has no other structure of this formula, so none was compared.", "In a compound of low-spin Fe, Co or Ni without moments, the gap in r²SCAN+U can be too wide as well as too narrow."], "values": {"formation_energy_eV_per_atom": -2.077, "energy_above_hull_meV_per_atom": 0, "band_gap_eV": 3.21, "gap_is_direct": true, "least_direct_gap_eV": 3.21, "density_g_per_cm3": 5.79, "volume_Å3_per_atom": 11.84, "magnetic_order": "none", "formation_energy_with_spin_orbit_eV_per_atom": -2.07, "band_gap_with_spin_orbit_eV": 3.21, "least_direct_gap_with_spin_orbit_eV": 3.21, "dimensions_of_bonding": 3, "is_polar": false, "nearest_neighbours_Å": {"Co–O": 1.91, "Te–O": 1.93, "Y–O": 2.29}, "neighbours": {"Y": "6 O at 2.29 Å [YO₆ octahedron, angles 87 to 93°]", "Co": "6 O at 1.91 Å [CoO₆ octahedron, angles 83 to 94°]", "Te": "6 O at 1.93 Å [TeO₆ octahedron, angles 82 to 94°]", "O": "1 Co at 1.91 Å, 1 Te at 1.93 Å (Co–O–Te 98°) and 1 Y at 2.29 Å"}, "shortest_distances_of_other_pairs_Å": {"Y–Co": 3.79}, "lowest_mixture_of_other_formulas": [{"formula": "Y2TeO6", "space_group": "P2_12_12_1", "share_of_atoms": 0.5, "formation_energy_eV_per_atom": -2.888, "structure_is_from": "the Materials Project"}, {"formula": "CoTeO4", "space_group": "P2_1/c", "share_of_atoms": 0.333, "formation_energy_eV_per_atom": -1.258, "structure_is_from": "the Materials Project"}, {"formula": "Co3O4", "space_group": "Fd-3m", "share_of_atoms": 0.13, "formation_energy_eV_per_atom": -1.309, "structure_is_from": "the Materials Project"}, {"formula": "O2", "share_of_atoms": 0.037}], "energy_above_that_mixture_meV_per_atom": -44}, "structure": {"cell": {"a": 5.005, "c": 9.824}, "sites": [["Y", "2b", 0, 0, 0], ["Co", "2c", "1/3", "2/3", 0.25], ["Te", "2d", "2/3", "1/3", 0.25], ["O", "12i", 0.0021, 0.3646, 0.1418]], "relaxed_in": "r²SCAN+U (U = 2.3 eV on Co)", "before_relaxation": {"source": "a guess, made by putting other elements into another crystal's structure, and relaxing or resizing it with learned potentials", "space_group": "P-31c", "cell": {"a": 4.989, "c": 9.84}, "sites": [["Y", "2b", 0, 0, 0], ["Co", "2c", "1/3", "2/3", 0.25], ["Te", "2d", "2/3", "1/3", 0.25], ["O", "12i", 0.0027, 0.3652, 0.1421]]}}, "notes_on_the_results": {"notes": ["Through its 6 O, Y shares corners with 6 Co and 6 Te. Through its 6 O, Co shares edges with 3 Te, and corners with 6 Y. Through its 6 O, Te shares edges with 3 Co, and corners with 6 Y.", "The formation energy is relative to hcp Y (ferromagnetic in r²SCAN, unlike the real metal; the moments lower that metal by about 40 meV per Y atom), Co's fitted energy, trigonal Te and O₂'s fitted energy.", "The relaxed crystal is itself among the listed phases, one built by analogy with a form of LaFeTeO₆.", "This is the lowest state found from six collinear starts. With the two compared states relaxed and with the full k-points, this state lies 512 meV per Co below parallel spins. Of the final runs with clear moments, the lowest is antiferromagnetic, with moments of up to 3.0 μB, and lies 486 meV per Co above the ground state.", "Occupations of the d shells' natural orbitals, out of 1 for each spin, with U = 2.3 eV on Co: Co, 0.99 × 3, 0.32 × 2 in both spins.", "A run that starts from free atoms' orbitals, with high parallel spins, ends instead in a metal with moments of 3.0 μB. That lies 169 meV per atom above the lowest state that a search of the orbitals finds, with both on a starting guess that a learned potential had relaxed and DFT hadn't.", "The band gap is direct, at a point near k = (0.57, −0.26, 0.39). The conduction bands are as low at a point near k = (0.25, 0.25, 0.4), to within 0.01 eV. Here k is in the reciprocal axes of the conventional cell."]}, "run_times": {"relaxation_and_ground_state": ["The learned potential PET-OMat, first guess at the structure, which DFT may not use (18 atoms): 10 s on 4 vCPUs (AMD EPYC).", "r²SCAN+U single point (18 atoms, 48 k-points, spin-polarised): 27 s on 4 vCPUs (AMD EPYC).", "r²SCAN+U search for the lowest filling of the orbitals, 2 runs (18 atoms, 12 k-points, spin-polarised, light settings): 5.6 to 8.6 min each on 4 vCPUs (AMD EPYC).", "r²SCAN+U single point, 13 runs (18 atoms): from 8 s (32 k-points, light settings) to 40 s (48 k-points, spin-polarised) on 4 vCPUs (AMD EPYC), summing to 4.3 min.", "r²SCAN+U single point, 5 runs (spin-polarised): from 14 s (36 atoms, 48 k-points, light settings) to 55 s (36 atoms, 90 k-points) on 16 vCPUs, summing to 2.6 min.", "r²SCAN+U relaxation (18 atoms, 48 k-points, 5 steps): 12 s on 4 vCPUs (AMD EPYC).", "r²SCAN+U relaxation, 2 runs (spin-polarised): 18 s (18 atoms, 48 k-points, 6 steps) and 65 s (36 atoms, 24 k-points, 10 steps) on 16 vCPUs (AMD EPYC).", "r²SCAN+U single point with band energies, 3 runs (18 atoms, 256 k-points): from 8 s (bands at 21 k-points) to 11 s (bands at 53 k-points) on 16 vCPUs (AMD EPYC), summing to 29 s.", "r²SCAN+U+SOC single point with band energies (18 atoms, 32 k-points, bands at 13 k-points): 11 s on 16 vCPUs (AMD EPYC).", "Together these used 2.5 vCPU-hours."]}}